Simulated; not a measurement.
{"formula": "C22H24CuN4O4", "space_group": "P-1", "property": "surface energy and band edges", "of": {"face": "(1 1 1)", "termination": "H, with half a plane of H at 0.20 Å, half a plane of H at 0.34 Å and NH at 0.89 Å beneath it as cut"}, "method": {"name": "r²SCAN+rVV10 on a slab, with HSE06 for the band edges that are marked so", "program": "dft", "known_error": "Magnets with a gap are untested, and on ten faces of other crystals ionisation energies were on average 0.8 eV too low in r²SCAN and 0.4 eV off in HSE06, and up to 1.7 and 1.1 too low."}, "notes": ["The slab was started in the crystal's magnetic order, and no other was tried at the face.", "Layers, chains or molecules can stay where the learned potential left them, with forces under the limit, so the outer atoms' moves are unsure.", "The moments are sizes, for each element's outermost atoms, however deep those lie. Each is within a sphere whose radius is about 0.4 of its atom's shortest bond, so a change in that bond at the face changes the value by that alone.", "The cut isn't flat, but goes round some atoms.", "The cut breaks only hydrogen bonds, 2.2 H···O (1.68 Å) per nm², for the two new faces together.", "The slab's atoms weren't shaken in DFT, so any distortion that orders the orbitals at the face may have been missed. In our tests with a U on six faces whose ions have a choice of orbitals, shaking lowered two surface energies, by 12 and 23%.", "The slab is bare and stoichiometric. A learned potential (PET-OMat) chose its cut and starting positions, from which r²SCAN+rVV10 relaxed it, with its middle held. A reconstruction may have been missed.", "The remaining notes are on the crystal's structure and ground state.", "r²SCAN binds monovalent Cu in oxides too weakly against divalent Cu and the metal, by about 0.1 eV for each Cu atom in our test against measurement. So it makes Cu₂O unstable against CuO and Cu, though the real one is stable.", "Without a U, the gap in r²SCAN+rVV10 of a compound with moments on an open d shell can be several times too narrow.", "r²SCAN+rVV10 can choose the wrong magnetic order, or give one to a crystal that really has none."], "caution": "The crystal's structure or ground state is in some doubt; see the notes after the results.", "values": {"surface_energy_J_per_m2": 0.17, "ionisation_energy_eV": 4.6, "electron_affinity_eV": 2.74, "ionisation_energy_hse06_eV": 5.53, "electron_affinity_hse06_eV": 1.61, "gap_at_face_eV": 1.86, "tensile_surface_stress_averaged_over_directions_N_per_m": 0.0, "outer_atoms_move_out_from_slab_middle_A": {"H": -0.16}, "moment_within_spheres_of_topmost_atoms_μB": {"Cu": 0.65}, "their_moment_within_spheres_in_the_crystal_μB": {"Cu": 0.65}}, "structure": {"cell": {"a": 7.261, "b": 8.252, "c": 8.762, "alpha": 81.04, "beta": 84.85, "gamma": 73.98}, "sites": [["N", "2i", 0.2646, 0.86, 0.992], ["N", "2i", 0.4297, 0.2354, 0.9509], ["H", "2i", 0.0639, 0.7452, 0.4919], ["H", "2i", 0.1125, 0.3568, 0.539], ["H", "2i", 0.1367, 0.7337, 0.7468], ["H", "2i", 0.1794, -0.0145, 0.4884], ["H", "2i", 0.1672, 0.4782, 0.1281], ["H", "2i", 0.2346, 0.1491, 0.3541], ["H", "2i", 0.2917, 0.5791, 0.3385], ["H", "2i", 0.3052, 0.2514, 0.8947], ["H", "2i", 0.3674, 0.5196, 0.6021], ["H", "2i", 0.3681, 0.9359, 0.1814], ["H", "2i", 0.4153, 0.0069, 0.6653], ["H", "2i", 0.4661, 0.1803, 0.5397], ["Cu", "1a", 0, 0, 0], ["C", "2i", 0.0555, 0.1803, 0.7299], ["C", "2i", 0.0752, 0.2355, 0.5573], ["C", "2i", 0.2263, 0.102, 0.4778], ["C", "2i", 0.287, 0.6897, 0.7718], ["C", "2i", 0.3164, 0.4289, 0.1568], ["C", "2i", 0.3575, 0.7493, 0.8888], ["C", "2i", 0.388, 0.4851, 0.2741], ["C", "2i", 0.3964, 0.8631, 0.0857], ["C", "2i", 0.4173, 0.5721, 0.6916], ["C", "2i", 0.4235, 0.062, 0.5432], ["C", "2i", 0.4478, 0.3112, 0.0759], ["O", "2i", 0.0007, 0.045, 0.7712], ["O", "2i", 0.0938, 0.2643, 0.8243]], "relaxed_in": "r²SCAN+rVV10", "starting_structure": "a measured one from the Crystallography Open Database", "slab": {"atoms": 220, "thickness_A": 21.5, "surface_cell": {"a": 9.37, "b": 10.87, "gamma": 65.8}}}, "ground_state": {"method": "r²SCAN+rVV10", "program": "dft", "energy_above_hull_meV_per_atom": 148, "magnetic_order": "ferromagnetic", "kind_of_order_is_decided_in_this_method": false}, "notes_on_the_results": {"notes": ["Another cut of this face gives 0.33 J/m².", "The remaining notes are on the crystal's structure and ground state.", "Its volume ends 6% smaller than in the measured structure from which it began. The calculation leaves out thermal and zero-point expansion.", "The magnetic order is undecided, since the lowest states are too close to rank with confidence. The spins lie 7.3 Å or more apart and hardly couple, so they would be paramagnetic at all but the lowest temperatures."]}, "run_times": {"this_property": ["The learned potential PET-OMat, first guess at the structure, which DFT may not use (55 atoms): 32 s on 4 vCPUs (AMD EPYC).", "The learned potential PET-OMat, screening and relaxations of candidate slabs, 6 runs: from 8 s (at most 96 atoms) to 23 min (at most 200 atoms, 13 faces) on 16 vCPUs (AMD EPYC), summing to 41 min.", "r²SCAN+rVV10 relaxation in a fixed cell, 8 runs (spin-polarised, cell with vacuum): from 2.5 min (165 atoms, 4 k-points, 11 steps) to 8.5 min (275 atoms, 6 k-points, 14 steps) on 16 vCPUs (AMD EPYC), summing to 32 min.", "r²SCAN+rVV10 single point, 15 runs (spin-polarised): from 19 s (55 atoms, 36 k-points) to 3.3 min (275 atoms, 9 k-points, cell with vacuum) on 16 vCPUs (AMD EPYC), summing to 17 min.", "r²SCAN+rVV10 single point with band energies, 5 runs (spin-polarised): from 12 s (55 atoms, 18 k-points, bands at 1 k-point) to 5.8 min (275 atoms, 9 k-points, bands at 14 k-points, cell with vacuum) on 16 vCPUs, summing to 15 min.", "HSE06 single point with band energies (55 atoms, 18 k-points, bands at 1 k-point, spin-polarised): 64 s on 16 vCPUs (AMD EPYC).", "HSE06 single point, 4 runs (4 k-points, spin-polarised, cell with vacuum): from 2.7 min (110 atoms) to 7.8 min (165 atoms) on 16 vCPUs (AMD EPYC), summing to 21 min.", "Together these used 34 vCPU-hours.", "These runs were for 4 cuts of its faces together."]}}